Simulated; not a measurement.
{"formula": "La2FeGeO6", "space_group": "P-1", "property": "lattice thermal conductivity", "of": {"temperature_K": 300}, "method": {"name": "the phonons' Boltzmann equation with three-phonon, four-phonon and isotope scattering but none by spins, and wave-like tunnelling between branches, on forces from r²SCAN+U", "program": "The DFT code, phono3py 4.13 and FourPhonon 1.3, with our own scripts for the force constants", "known_error": "In our test of r²SCAN near 300 K on 44 crystals that are bonded in three dimensions, it lay typically 13% above single crystals' measured values and 50% above polycrystals', and one in ten was off by a factor of 2. None of those was a metal or a magnet, or held hydrogen."}, "notes": ["The crystal is taken as perfectly ordered, and any mixing of its elements on one kind of site, as in a solid solution, would usually lower the conductivity, and greatly if their masses differ widely.", "The conductivity is a mean over directions, for the perfect lattice as it is at 0 K, whether or not that survives to this temperature.", "The force constants were fitted to the forces in 70 randomly displaced supercells, with Born charges found by perturbation theory with PBEsol+U, on the crystal as relaxed in that, with a U of 3.5 eV on Fe.", "The forces are those of the antiferromagnetic state that was calculated, at 0 K. Heat that the spins carry is left out, and so is their scattering of phonons. That scattering would lower the lattice's part, above all where the spins are disordered. In our test at 300 K, MnF₂, MnO and MnTe, and NiO and Fe₂O₃ with a U, came out at 0.7 to 1.4 times their measured conductivities, but Cr₂O₃ at 3.4 times.", "The strongest bonds set the cubic forces' share, which says little of a loosely held atom.", "The carriers' medians are weighted by the heat that each mode carries, and that of the free path needn't be the product of the other two. These medians follow whichever modes still carry the heat, so more scattering can raise them.", "Branches are counted from the lowest at each wavevector.", "The phonons' mesh has 1,089 wavevectors, and a listed mode's share of the heat is that of all its equivalent wavevectors together. The modes nearest Γ also stand for the longer waves that the mesh misses, so their shares, and those of the lowest frequencies, depend on the mesh.", "Tunnelling between branches is in the conductivity, and is left out of the shares of the heat and of the medians.", "An element's sites are numbered in the order in which the structure lists them.", "The heat capacity and the diffusivity too are the vibrations' alone.", "Wavevectors q are in the reciprocal axes of the conventional cell.", "The remaining notes are on the crystal's structure and ground state.", "In our tests on oxides, the gap in r²SCAN with a U missed measured ones by 0.5 eV on average, and was about as often too wide as too narrow.", "r²SCAN+U can choose the wrong magnetic order, or give one to a crystal that really has none.", "With a U, an order of the d orbitals can distort a crystal far more than it really does."], "caution": "The crystal's structure or ground state is in some doubt; see the notes after the results.", "values": {"conductivity_W_per_m_K": 2.5, "conductivity_by_axis_W_per_m_K": {"a": 2.6, "b": 2.5, "c": 2.3}, "principal_conductivities_W_per_m_K": [2.0, 2.3, 3.1], "isotopically_pure_conductivity_W_per_m_K": 2.5, "conductivity_in_100_nm_grains_W_per_m_K": 2.2, "conductivity_by_axis_within_one_100_nm_grain_W_per_m_K": {"a": 2.3, "b": 2.2, "c": 2.0}, "frequency_below_which_heat_is_carried_in_100_nm_grains_cm-1": {"50%": 89, "90%": 479}, "percent_of_heat_by_the_lowest_three_branches_in_100_nm_grains": 51, "lattice_thermal_diffusivity_mm2_per_s": 0.9, "isochoric_heat_capacity_MJ_per_m3_K": 2.76, "heat_carriers": {"median_free_path_nm": 4.3, "median_speed_km_per_s": 2.5, "median_lifetime_ps": 2.1, "percent_of_heat_capacity_that_carries_half_the_heat": 2.6}, "frequency_below_which_heat_is_carried_cm-1": {"50%": 76, "90%": 463}, "percent_of_heat_by_frequency_cm-1": {"0 to 100": 59, "100 to 200": 15, "200 to 300": 10, "300 to 400": 3, "400 to 500": 6, "500 to 600": 6, "over 600": 1}, "percent_of_heat_by_branch": {"1": 19, "2": 24, "3": 14, "4": 4, "5": 2, "6": 3, "7 to 30": 35}, "modes_that_carry_the_most_heat": [{"branch": 3, "at": "q = (1/11, 1/11, 0)", "equivalent_wavevectors": 2, "frequency_cm-1": 50, "speed_km_per_s": 6.2, "lifetime_ps": 10, "percent_of_heat": 2.1}, {"branch": 3, "at": "q = (1/11, 0, 0)", "equivalent_wavevectors": 2, "frequency_cm-1": 40, "speed_km_per_s": 5.9, "lifetime_ps": 9.7, "percent_of_heat": 1.8}, {"branch": 1, "at": "q = (1/11, 0, 0)", "equivalent_wavevectors": 2, "frequency_cm-1": 19, "speed_km_per_s": 2.9, "lifetime_ps": 41, "percent_of_heat": 1.8}, {"branch": 2, "at": "q = (0, 0, 1/9)", "equivalent_wavevectors": 2, "frequency_cm-1": 26, "speed_km_per_s": 3.2, "lifetime_ps": 21, "percent_of_heat": 1.3}, {"branch": 3, "at": "q = (0, 0, 1/9)", "equivalent_wavevectors": 2, "frequency_cm-1": 49, "speed_km_per_s": 5.7, "lifetime_ps": 6.4, "percent_of_heat": 1.2}, {"branch": 2, "at": "q = (1/11, 1/11, 0)", "equivalent_wavevectors": 2, "frequency_cm-1": 25, "speed_km_per_s": 3.2, "lifetime_ps": 20, "percent_of_heat": 1.1}, {"branch": 3, "at": "q = (1/11, 1/11, 1/9)", "equivalent_wavevectors": 2, "frequency_cm-1": 42, "speed_km_per_s": 5.4, "lifetime_ps": 6.0, "percent_of_heat": 1.0}, {"branch": 2, "at": "q = (0, 1/11, 0)", "equivalent_wavevectors": 2, "frequency_cm-1": 20, "speed_km_per_s": 2.9, "lifetime_ps": 22, "percent_of_heat": 1.0}], "heat_capacity_weighted_anharmonic_linewidth_percent_of_frequency": 3.9, "cubic_forces_at_classical_thermal_displacements_percent_of_harmonic": 14, "four_phonon_percent_of_heat_carrying_phonons_scattering": 13, "tunnelling_percent_of_conductivity": 17}, "structure": {"cell": {"a": 5.465, "b": 5.482, "c": 5.528, "alpha": 61.04, "beta": 61.32, "gamma": 62.14}, "sites": [["La", "2i", 0.2471, 0.254, 0.2508], ["Fe", "1a", 0, 0, 0], ["Ge", "1h", 0.5, 0.5, 0.5], ["O", "2i", 0.1965, 0.3205, 0.7311], ["O", "2i", 0.2572, 0.8053, 0.6619], ["O", "2i", 0.3405, 0.7145, 0.1913]], "relaxed_in": "r²SCAN+U (U = 2.5 eV on Fe)", "starting_structure": "a calculated one from the Alexandria database"}, "ground_state": {"method": "r²SCAN+U", "program": "dft", "energy_above_hull_meV_per_atom": 8, "magnetic_order": "antiferromagnetic"}, "notes_on_the_results": {"notes": ["The direction of the lowest principal value lies 39° from the normal to a and c.", "The conductivity would be 14% higher without four-phonon scattering, and 1% lower in the relaxation-time approximation.", "Our own correction for the longest sound waves, which phono3py's mesh samples poorly, gives 8% of the conductivity.", "The grains' walls are taken to scatter every phonon. The conductivity in grains includes 0.43 W/(m K) of tunnelling, which was calculated again with the walls' scattering added to the modes' widths. The values by axis within one grain include tunnelling.", "Tunnelling isn't calculated again for the mean values without four-phonon scattering and with one isotope of each element, but is held at 0.43 W/(m K).", "By the fitted force constants, the lowest optical mode at Γ is 56 cm⁻¹, with 79% of its kinetic energy on O (42% on O1 and 28% on O2) and 21% on La; and the lowest mode of the waves that double the cell, at q = (0, 1/2, 1/2), is 46 cm⁻¹, with 64% of its kinetic energy on La and 36% on O (17% on O3 and 16% on O1). A mode can be low because its atoms are heavy, so these shares needn't show which atom is held most loosely.", "A separate calculation of its harmonic spectrum, by frozen waves, found no imaginary mode at its own wavevectors.", "The remaining notes are on the crystal's structure and ground state.", "The crystal's relaxation began in space group R-3 with 10 atoms in the primitive cell, and didn't keep that symmetry.", "The lowest calculated mixture of competing phases rests on the fitted energy of Fe, with which that metal's compounds are usually off by 0.1 eV for each of its atoms, and seldom by over 0.3. Alloys and other metal-rich compounds of Fe are left out in r²SCAN+U, and one of them might lower the mixture."]}, "run_times": {"this_property": ["Drawing of randomly displaced supercells: 2 s on 4 vCPUs (AMD EPYC).", "r²SCAN+U single point, 74 runs (spin-polarised): from 46 s (80 atoms, 4 k-points) to 5.3 min (100 atoms, 4 k-points) on 16 vCPUs, summing to 2.6 h.", "PBEsol+U single point, 4 runs (20 atoms, spin-polarised): from 19 s (24 k-points, light settings) to 50 s (36 k-points) on 4 vCPUs (Intel Xeon), summing to 1.9 min.", "PBEsol+U single point (20 atoms, 168 k-points, spin-polarised): 54 s on 16 vCPUs (Intel Xeon).", "PBEsol+U search for the lowest filling of the orbitals, 2 runs (20 atoms, 12 k-points, spin-polarised, light settings): 24 to 28 s each on 4 vCPUs (Intel Xeon).", "PBEsol+U relaxation (20 atoms, 36 k-points, spin-polarised, 8 steps): 21 s on 16 vCPUs (AMD EPYC).", "PBEsol+U single point with band energies, 2 runs (20 atoms, 168 k-points, spin-polarised): 27 s (bands at 39 k-points) and 84 s (bands at 155 k-points) on 16 vCPUs.", "PBEsol+U DFPT permittivity and Born charges with their ground state (20 atoms, 64 k-points, further k-points of its own for the field's response, spin-polarised): 6.0 min on 16 vCPUs (Intel Xeon).", "phono3py and FourPhonon, phonon Boltzmann transport with three-phonon scattering and randomly sampled four-phonon processes, after a fit of force constants to given forces (10 atoms, 1,089 three-phonon q-points): 14 min on 16 vCPUs (AMD EPYC).", "Together these used 48 vCPU-hours."]}}